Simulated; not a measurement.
{"formula": "Zr2N2S", "space_group": "P-3m1", "property": "Seebeck coefficient against doping and temperature", "of": {"carriers": "electrons"}, "method": {"name": "Boltzmann equation at a constant relaxation time, on HSE06's bands with spin–orbit coupling, as our own script fitted them to its levels and r²SCAN's", "program": "The DFT code and BoltzTraP2 26.3.1", "known_error": "In our tests on 16 doped crystals with gaps under 1 eV in r²SCAN, it missed 66 measured coefficients by 20 μV/K in the median, and nine in ten by under 70."}, "notes": ["BoltzTraP2 interpolated the bands from 163 k-points that symmetry leaves distinct, and misses further points near the edges by about 1 meV.", "Each mass is that of one parabolic band with as many electrons and the same conductivity or Seebeck coefficient.", "The values without an axis are for grains of all orientations side by side.", "While one sign of carrier conducts, the coefficient depends on how the relaxation time changes with energy, and not on its length. The second set of values has scattering in proportion to the density of states, which in doped crystals missed measurements by more, nearly always falling short, and sometimes had the wrong sign.", "The highest power factor is sought among the dopings of 10¹⁷ to 10²¹ per cm³ that give the coefficient the carriers' own sign, and leave the Fermi level within 0.5 eV of the gap.", "Doping only moves the Fermi level in the static crystal's bands, which is crude at 10²¹ per cm³. Phonon drag and polarons are left out, and whether the crystal can be so doped or so heated isn't calculated.", "The remaining notes are on the crystal's structure and ground state.", "A real form can lie above another if it is made at high pressure or temperature. DFT can also misrank two forms, as r²SCAN puts rutile above anatase, and hcp Co above bcc."], "caution": "Some of these results are doubtful; see the notes after them.", "structure": {"cell": {"a": 3.618, "c": 6.439}, "sites": [["Zr", "2d", "1/3", "2/3", 0.296], ["N", "2d", "1/3", "2/3", 0.6342], ["S", "1a", 0, 0, 0]], "relaxed_in": "r²SCAN", "starting_structure": "a measured one from the Crystallography Open Database"}, "values": {"net_doping_per_cm3": [1e+18, 1e+19, 1e+20, 1e+21], "seebeck_coefficient_microvolt_per_K": {"300 K": [-446, -253, -92, -23], "600 K": [-537, -341, -158, -45], "900 K": [-591, -394, -205, -65]}, "seebeck_coefficient_with_scattering_by_density_of_states_microvolt_per_K": {"300 K": [-396, -207, -63, -11], "600 K": [-488, -292, -117, -22], "900 K": [-540, -343, -158, -33]}, "seebeck_coefficient_by_axis_microvolt_per_K": {"a": {"300 K": [-447, -253, -92, -23], "600 K": [-538, -341, -158, -45], "900 K": [-592, -394, -205, -67]}, "c": {"300 K": [-446, -252, -91, -22], "600 K": [-536, -339, -156, -42], "900 K": [-589, -391, -202, -59]}}, "conductivity_over_relaxation_time_1e18_per_ohm_m_s": {"300 K": [0.068, 0.68, 6.6, 58], "600 K": [0.066, 0.66, 6.5, 57], "900 K": [0.065, 0.64, 6.3, 56]}, "conductivity_over_relaxation_time_by_axis_1e18_per_ohm_m_s": {"a": {"300 K": [0.084, 0.83, 8.2, 72], "600 K": [0.082, 0.81, 8.0, 71], "900 K": [0.08, 0.8, 7.8, 70]}, "c": {"300 K": [0.037, 0.37, 3.5, 30], "600 K": [0.035, 0.35, 3.4, 29], "900 K": [0.034, 0.34, 3.3, 28]}}, "undoped_seebeck_coefficient_microvolt_per_K": {"900 K": -154}, "undoped_seebeck_coefficient_with_scattering_by_density_of_states_microvolt_per_K": {"900 K": 53}, "undoped_seebeck_coefficient_by_axis_microvolt_per_K": {"a": {"900 K": -326}, "c": {"900 K": 278}}, "undoped_conductivity_over_relaxation_time_1e18_per_ohm_m_s": {"900 K": 0.00073}, "undoped_conductivity_over_relaxation_time_by_axis_1e18_per_ohm_m_s": {"a": {"900 K": 0.00079}, "c": {"900 K": 0.00063}}, "undoped_carriers_of_each_sign_per_cm3": {"900 K": 6500000000000000.0}, "fermi_level_above_the_conduction_band_bottom_eV": {"300 K": [-0.07, 0.0, 0.11, 0.48], "600 K": [-0.19, -0.07, 0.09, 0.47], "900 K": [-0.34, -0.16, 0.05, 0.46]}, "conductivity_mass_in_electron_masses": {"300 K": [0.41, 0.42, 0.43, 0.49], "600 K": [0.43, 0.43, 0.43, 0.49], "900 K": [0.44, 0.44, 0.44, 0.5]}, "seebeck_mass_in_electron_masses": {"300 K": [0.69, 0.7, 0.7, 0.75], "600 K": [0.7, 0.7, 0.71, 0.75], "900 K": [0.71, 0.71, 0.72, 0.74]}, "highest_power_factor_over_relaxation_time_1e10_W_per_m_K2_s": {"300 K": 5.9, "600 K": 17, "900 K": 30}, "doping_at_that_power_factor_per_cm3": {"300 K": 5e+19, "600 K": 1e+20, "900 K": 3e+20}, "seebeck_coefficient_at_that_power_factor_microvolt_per_K": {"300 K": -133, "600 K": -132, "900 K": -134}, "gap_of_these_bands_eV": 1.42}, "ground_state": {"method": "r²SCAN", "program": "dft", "energy_above_hull_meV_per_atom": 11, "magnetic_order": "none"}, "notes_on_the_results": {"notes": ["The bands are r²SCAN's, corrected by a fit to HSE06's own levels at 69 k-points. Near the edges the fit misses a point that is left out of it by about 1 meV, on average.", "The bands have a gap of 1.42 eV, against a gap of 0.90 eV in r²SCAN with spin–orbit coupling.", "Within 0.3 eV of their bottom, the conduction bands have minima at K (2 valleys). Valleys with a barrier of under 15 meV between them count as one.", "The undoped values hang on the gap, and the coefficient above all on the assumption that electrons and holes have the same relaxation time. At 900 K the two sets disagree even in its sign, so the bands alone don't settle it. At 900 K they hold only for a perfect crystal, since a real one's defects can outnumber so few carriers. At 300 and 600 K the gap is too wide for the sums to give them.", "The remaining notes are on the crystal's structure and ground state.", "The crystal lies 11 meV per atom above another structure of this formula, a measured one (COD 4124514) in space group P6_3/mmc.", "At its size, the gap in r²SCAN is typically 20 to 40% too narrow, by our tests, and can be under half the real one."]}, "run_times": {"this_property": ["r²SCAN+SOC single point with band energies, 4 runs (5 atoms, 196 k-points): from 9 s (bands at 5 k-points) to 16 s (bands at 72 k-points) on 4 vCPUs (AMD EPYC), summing to 47 s.", "r²SCAN+SOC single point with band energies (5 atoms, 196 k-points, bands at 102 k-points): 7 s on 16 vCPUs (AMD EPYC).", "Gaussian-process model of a hybrid's correction to the bands, 3 runs: 1 to 2 s each on 4 vCPUs (AMD EPYC), summing to 4 s.", "HSE06+SOC single point with band energies, 2 runs (5 atoms, 144 k-points, light settings): 35 s (bands at 20 k-points) and 39 s (bands at 25 k-points) on 16 vCPUs (AMD EPYC).", "BoltzTraP2, band interpolation and Boltzmann transport (5 atoms, 5 bands, 163 irreducible k-points): 7 s on 4 vCPUs (AMD EPYC).", "BoltzTraP2, band interpolation and search for valleys (5 atoms, 5 bands, 163 irreducible k-points): 4 s on 4 vCPUs (AMD EPYC).", "Together these used 26 vCPU-minutes."]}}